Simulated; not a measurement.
{"material": "amorphous Si₀.₆Ba₀.₄O₁.₆ on GaN", "family": "amorphous insulators on GaN and silicon carbide", "design": {"channel": "GaN", "host": "Si", "guest": "Ba", "share": 0.4, "nitrogen": 0}, "what": "band alignment of amorphous Si₀.₆Ba₀.₄O₁.₆ on GaN(0001)", "method": "The line-up is the mean of 10 stacks in r²SCAN, and the insulator's edges are the median of 6 vibrating cells in dielectric-dependent PBE0. All were quenched with the learned potential PET-MAD. The channel's edges are HSE06's, with spin–orbit coupling. The code is our DFT code, but for the channel's lattice and spin–orbit shift and the permittivity, which are VASP's. The interfaces are abrupt, with no interlayer. A stack has a gap if r²SCAN gives it over 0.3 eV at its one k-point. The others are averaged in, and the barriers are unsound if they are the majority. The optical permittivity is from r²SCAN in VASP.", "check_against_measurements": {"summary": "Barriers for holes were compared with 18 photoemission values from three groups, mostly of simple oxides on GaN. A change of insulator within one group's values was 0.63 eV off, against 1.03 eV for predicting no change, but among the metal oxides alone it was hardly better than predicting no change. Barriers for electrons failed the same check (1.6 eV off, no better than no change), and oxynitrides, the interface's own dipole and the other properties are unchecked.", "properties": {"barrier for holes": {"bar": "missed, with an error in a change of 0.63 eV, where 0.5 was allowed and predicting no change gives 1.03", "least_change_taken_as_resolved": "0.65 eV"}}, "failed": {"barrier for electrons": "an error in a change of 1.63 eV, against a bar of 0.50 and 1.60 for predicting no change"}}, "known_limit": "Against 12 measured cases on GaN and SiC, ten of this method's conduction edges were within about 0.8 eV, as often high as low. MgO's was about 3 eV too low, and that of an oxide of Al and Ti 1.5 eV too high. So a change in the barrier for electrons between insulators was no better than predicting none.", "caveats": ["By our own rule, a cell is partly crystallised if its cations' strongest Bragg peak is over half a perfect crystal's. Glassy ones have 0.15 to 0.4 of it, and some lie between.", "The hybrid's gaps of these glasses can miss those of real films by about 2 eV either way. Silica's is 9.9 eV against a measured 8.9 (Afanas'ev and Stesmans, 2000), and MgO's barriers on GaN are 2.3 eV for holes and 0.1 for electrons, against a measured 1.2 and 2.8 (Supardan and colleagues, 2019)."], "against_photoemission": "This very pair wasn't compared. In the check's SiO₂ on GaN, the barrier for holes is within 0.1 eV of the median of 2 series of measurements (whose values span 1.2 eV). This design may miss by another amount.", "percent_of_stacks_with_a_gap": 100.0, "channel_gap_ev": 3.154, "values": {"electron_barrier_ev": 2.474, "hole_barrier_ev": 1.677, "insulator_gap_ev": 7.304, "density_g_cm3": 3.674, "optical_permittivity": 2.572}, "standard_errors_of_sampling": {"electron_barrier_ev": 0.169, "hole_barrier_ev": 0.166, "insulator_gap_ev": 0.138, "density_g_cm3": 0.039, "optical_permittivity": 0.018}, "partly_crystallised_but_counted_with_the_rest": {"stacks": "0 of 10", "cells_of_the_glass": "0 of 6"}, "definitions": "The barrier for holes is the channel's valence edge less the insulator's, and that for electrons is the insulator's conduction edge less the channel's. By our own rule, the glass's valence edge passes over one filled level for every 20 anions, which in oxides usually puts it 0.2 to 0.7 eV under the highest, and with nitrogen can put it further. Its conduction edge passes over up to as many empty levels that are spread over fewer than ten atoms.", "run_times": ["r²SCAN and HSE06 on the channel's crystal in our DFT code (4 atoms): 11 s on 16 vCPUs (Intel Xeon).", "melt, quench and vibrations of the glass with PET-MAD, 6 runs (104 atoms): 977 to 2,021 s each on 4 vCPUs (AMD EPYC, Intel Xeon).", "r²SCAN relaxation of the glass in our DFT code, 6 runs (104 atoms): 149 to 1,485 s each on 16 vCPUs (AMD EPYC, Intel Xeon).", "levels of the glass in our DFT code, once with HSE06 and twice with dielectric-dependent PBE0, 6 runs (104 atoms): 160 to 282 s each on 16 vCPUs (AMD EPYC).", "melt and quench of the insulator on the channel with PET-MAD, 10 runs (289 atoms): 1,149 to 2,038 s each on 16 vCPUs (AMD EPYC).", "r²SCAN relaxation of the stack in our DFT code, 10 runs (379 atoms): 399 to 602 s each on 16 vCPUs (AMD EPYC)."]}